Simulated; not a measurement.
{"formula": "TaW7", "space_group": "Im-3m", "property": "pair of antisites", "of": {"defect": "Ta and W on each other's sites", "charge": 0}, "method": {"name": "r²SCAN supercell, relaxed in a fixed cell", "program": "dft", "known_error": "It wasn't checked against measurement; in seven tests a larger cell changed it by up to 0.34 eV, and may change it by more where the two atoms aren't neighbours or leave their sites."}, "notes": ["Two nearby atoms of unlike elements, from among Ta and W, were exchanged in a supercell of 64 atoms that repeats every 11.0 Å, and all atoms were relaxed in the fixed cell.", "An element's sites are numbered in the order in which the structure lists them.", "The values leave out spin–orbit coupling."], "structure": {"cell": {"a": 6.361}, "sites": [["Ta", "2a", 0, 0, 0], ["W", "6b", 0, 0.5, 0.5], ["W", "8c", 0.25, 0.25, 0.25]], "relaxed_in": "r²SCAN", "starting_structure": "an ordered model of a disordered alloy, made by putting other elements into a structure from the Materials Project or the Crystallography Open Database and relaxing it with the learned potential PET-OMat"}, "values": {"energy_to_exchange_two_nearby_atoms_eV": 0.02}, "ground_state": {"method": "r²SCAN", "program": "dft", "energy_above_hull_meV_per_atom": 2, "magnetic_order": "none"}, "notes_on_the_results": {"notes": ["The cheapest pair is Ta–W1 (3.18 Å), whose exchange takes 0.02 eV.", "The mean distance to the atoms that were nearest to each site goes from 2.75 to 2.74 Å with W on Ta's site (8 W) and from 2.75 to 2.77 Å with Ta on W1's site (8 W).", "A learned potential (PET-OMat) gave DFT its first guesses, and found no other low minimum by pushing the atoms around this pair, leaving aside any in which it goes back. Also relaxed: Ta–W2 (2.75 Å), 0.04 eV higher."]}, "run_times": {"this_property": ["The learned potential PET-OMat, relaxations of a supercell with an antisite pair (64 atoms, 2 defect positions): 24 s on 16 vCPUs (AMD EPYC).", "r²SCAN relaxation in a fixed cell, 3 runs (64 atoms, 3×3×3 k-mesh, 4 steps): 56 to 63 s each on 16 vCPUs (AMD EPYC), summing to 2.9 min.", "r²SCAN single point, 6 runs (64 atoms): from 82 s (3×3×3 k-mesh, spin-polarised) to 3.8 min (6×6×6 k-mesh) on 16 vCPUs (AMD EPYC), summing to 13 min.", "r²SCAN single point, 2 runs (8 atoms): 6 s (6×6×6 k-mesh) and 11 s (12×12×12 k-mesh) on 4 vCPUs (AMD EPYC).", "Together these used 4.3 vCPU-hours.", "Its runs, timed or not, include those on the perfect crystal."]}}